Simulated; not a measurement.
{"formula": "CePt2GaSi", "space_group": "P4/nmm", "property": "magnetic ground state among collinear orders", "method": {"name": "r²SCAN", "program": "dft", "known_error": "On compounds of Ce, Yb and the actinides in our tests, it told rightly whether a magnet has a net moment or is an antiferromagnet in 29 of 41, and gave moments to 30 of 43 that have no magnetic order. Its competing phases and elements may have used any of our builds. Put on one zero, their energies agreed within 0.13 meV per atom in nine of ten, but about one magnetic run in fifty ended in another state."}, "notes": ["The moments are spins alone, and a site's is that within a sphere whose radius is about 0.4 of its atom's shortest bond.", "The values with spin–orbit coupling rest on a further run, with no atom moved and the spins started along c. All the others leave it out. A small change in Ce's spin doesn't show that the coupling matters little.", "r²SCAN leaves the 4f electron of trivalent Ce at the Fermi level, which can make an insulator a metal. A partly filled 4f shell has several states in r²SCAN, and a calculation can end in one that is up to 0.1 eV per atom above the lowest.", "r²SCAN can give a metal moments that are too large, or that the real one lacks, and can choose the wrong order.", "The moment on Ce is the spin alone, without the orbital moment, which opposes the spin and is usually larger."], "caution": "Some of these results are doubtful; see the notes after them.", "values": {"magnetic_order": "antiferromagnetic", "kind_of_order_is_decided_in_this_method": false, "net_moment_μB_per_formula_unit": 0.0, "site_moments_μB": {"Ce": [0.88, -0.88]}, "with_spin_orbit": {"sizes_of_spin_moments_μB": {"Ce": 0.85}}, "without_it_on_the_same_k_points": {"sizes_of_spin_moments_μB": {"Ce": 0.88}}, "list_of_orders": [{"order": "the ground state's order (spins opposed in half of the Ce–Ce pairs at 4.27 Å, half at 5.83 Å and half at 5.93 Å)", "energy_meV_per_magnetic_atom": -3.8}, {"order": "spins opposed in none of the Ce–Ce pairs at 4.27 Å, all at 5.83 Å and all at 5.93 Å", "energy_meV_per_magnetic_atom": -3.3}, {"order": "spins opposed in none of the Ce–Ce pairs at 4.27 Å, none at 5.83 Å and all at 5.93 Å", "energy_meV_per_magnetic_atom": -3.1}, {"order": "spins opposed in all of the Ce–Ce pairs at 4.27 Å, half at 5.83 Å and half at 5.93 Å", "energy_meV_per_magnetic_atom": -2.1}, {"order": "parallel spins", "energy_meV_per_magnetic_atom": 0}]}, "structure": {"origin_choice": 2, "cell": {"a": 4.266, "c": 10.11}, "sites": [["Ce", "2c", 0.25, 0.25, 0.2523], ["Pt", "2a", 0.75, 0.25, 0], ["Pt", "2c", 0.25, 0.25, 0.6418], ["Ga", "2b", 0.75, 0.25, 0.5], ["Si", "2c", 0.25, 0.25, 0.875]], "relaxed_in": "r²SCAN", "starting_structure": "a calculated one from the Open Quantum Materials Database"}, "ground_state": {"method": "r²SCAN", "program": "dft", "energy_above_hull_meV_per_atom": 0}, "notes_on_the_results": {"notes": ["By their coarse meshes of k-points, the list's energies can be several meV off.", "The magnetic order is undecided, since the lowest states are too close to rank with confidence. One of them has a net moment of 1.0 μB per formula unit, and the values are for another. Spins are opposed in half of the Ce–Ce pairs at 4.27 Å and in half at 5.85 Å. The spins form (100) layers 2.1 Å apart, two up and two down.", "This is the lowest state found from seven collinear starts. The list's distances and energies, per Ce, are from rougher runs with fewer k-points, on the structure relaxed from parallel spins. With the two compared states relaxed and with the full k-points, this state lies 4.0 meV per Ce below parallel spins. The list leaves out further states, from +2.0 up."]}}